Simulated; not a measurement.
{"formula": "LiMoF6", "space_group": "C2/m", "property": "magnetic ordering temperature, exchange couplings and magnons", "method": {"name": "r²SCAN+U (U = 2.7 eV on Mo) fit to collinear orders' energies, with a classical Monte Carlo", "program": "The DFT code and UppASD 6.0.2", "known_error": "On oxides and fluorides with a U it was mostly too low, and came within a quarter of the measured ordering temperature for 7 of 9 in our first test but only 1 of 11 in a second, where it gave 0.1 to 2 times the measured one, and it was far too high for a ferromagnetic iodide."}, "notes": ["These values belong to the calculated collinear order, which may well not be the real one, and another order would have others.", "The couplings are from the energies of collinear orders, with the relaxed crystal held. 20 runs were made, in cells of up to 32 atoms. The k-meshes have 24 to 60 points.", "The Curie–Weiss temperature is much rougher than an ordering temperature, and can have the wrong sign where couplings compete.", "A coupling's neighbours are the number of such pairs that an atom of its first site has, on average.", "With the same couplings, quantum spins S would have mean-field and Curie–Weiss temperatures (S + 1)/S times as large as these classical ones.", "With a U the couplings and magnons may still be too strong. Classical spins order too low, which can hide that in the temperature.", "The remaining notes are on the crystal's structure and ground state.", "The gap in r²SCAN+U may be too narrow, but a U on Mo or W can also open a gap in a crystal that is really a metal.", "r²SCAN+U can choose the wrong magnetic order, or give one to a crystal that really has none.", "A U can give moments to a compound with one d electron that really has none, as it does the metal SrVO₃, and VO₂, whose ions really pair.", "With a U, an order of the d orbitals can distort a crystal far more than it really does."], "caution": "The crystal's structure or ground state is in some doubt; see the notes after the results.", "values": {"curie_temperature_K": 1.4, "mean_field_temperature_K": 1.9, "curie_weiss_temperature_K": 1.9, "model_keeps_the_order": true, "magnon_bandwidth_meV": 1.6, "spin_wave_stiffness_meV_Å2": 4.2, "exchange_stiffness_pJ_per_m": 0.02, "mean_spins_with_what_they_induce_μB": {"Mo": 1.0}, "chief_couplings": [{"pair": "Mo–Mo", "distance_Å": 5.21, "neighbours": 2, "J_meV": 0.05}, {"pair": "Mo–Mo", "distance_Å": 5.32, "neighbours": 4, "J_meV": 0.04}, {"pair": "Mo–Mo", "distance_Å": 5.35, "neighbours": 4, "J_meV": 0.06}, {"pair": "Mo–Mo", "distance_Å": 5.58, "neighbours": 2, "J_meV": -0.01}, {"pair": "Mo–Mo", "distance_Å": 7.45, "neighbours": 2, "J_meV": 0.0}, {"pair": "Mo–Mo", "distance_Å": 7.64, "neighbours": 4, "J_meV": 0.0}]}, "structure": {"cell": {"a": 9.06, "b": 5.582, "c": 5.211, "beta": 124.7}, "sites": [["Li", "2a", 0, 0, 0], ["Mo", "2d", 0, 0.5, 0.5], ["F", "4i", 0.2559, 0, 0.1468], ["F", "8j", 0.0517, 0.2564, 0.3138]], "relaxed_in": "r²SCAN+U (U = 2.7 eV on Mo)", "starting_structure": "a calculated one, made by putting other elements into a structure from the Materials Project or the Crystallography Open Database and relaxing it with the learned potential PET-OMat"}, "ground_state": {"method": "r²SCAN+U", "program": "dft", "energy_above_hull_meV_per_atom": 0, "magnetic_order": "ferromagnetic", "kind_of_order_is_decided_in_this_method": false}, "notes_on_the_results": {"notes": ["They are fitted to E = −Σ J e·e over pairs of unit vectors, so a positive J favours parallel spins. There are 7 couplings, out to 9.1 Å, which take in those of longer bonds. Of the couplings, 1 is too small to tell from none, and taken as none. The fit has no separate term for one bond within that reach, at 9.07 Å, so its coupling is either missing or taken in by others. The fit misses the energies by 0.00 meV per spin, where those energies span 0.41 meV per spin.", "All of one atom's couplings add up to: Mo +0.48 meV.", "In the model this order is stable against every small turn, so no spiral, canting or other order lies lower.", "The magnons are from linear spin-wave theory without anisotropy. Their stiffness is the geometric mean of three principal values that run from 2.5 to 6.2 meV Å².", "The remaining notes are on the crystal's structure and ground state.", "The crystal's relaxation moved far from the starting structure.", "The crystal's relaxation began in space group Fm-3m with 8 atoms in the primitive cell, and didn't keep that symmetry.", "The magnetic order is undecided, since the lowest states are too close to rank with confidence.", "The gap depends on the order: in r²SCAN+U and on the same k-points, another state, with opposed spins and no net moment, has a gap that is 0.06 eV wider."]}, "run_times": {"this_property": ["r²SCAN+U single point, 14 runs (spin-polarised): from 5 s (16 atoms, 60 k-points) to 19 s (32 atoms, 24 k-points) on 16 vCPUs, summing to 2.3 min.", "r²SCAN+U single point, 6 runs (16 atoms, 48 k-points, spin-polarised): 20 to 25 s each on 4 vCPUs, summing to 2.3 min.", "UppASD, classical Heisenberg Monte Carlo temperature scan with the model's ground state and spin waves (1 spin and 9 couplings per cell, supercells of some thousands of spins): 19 s on 16 vCPUs (AMD EPYC).", "Together these used 51 vCPU-minutes."]}}